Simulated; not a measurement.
{"formula": "PbFe2(P2O7)2", "space_group": "P-1", "property": "magnetocrystalline anisotropy and orbital moments", "method": {"name": "r²SCAN with spin–orbit coupling, in the projected form, by second variation, without the spins' canting", "program": "dft", "known_error": "On insulators with first-row d³ or high-spin d⁵ ions in our tests, it missed the measured anisotropy by up to 0.35 meV per magnetic atom. On eight of those in the DFT code, second variation missed by up to 0.13 meV, which was half of that crystal's measured value, and gave the wrong sign for one with a tiny anisotropy. r²SCAN has no unique form for spins that can tilt. On 60 random magnets with small cells, in the DFT code but with older PAW data and coarser k-meshes, the spin–orbit part in its multicollinear form, which we trust less, differed from the projected form's by a median of 21%, and had the other sign for 6."}, "notes": ["With so heavy an element, second variation can be a third off a self-consistent result.", "The anisotropy is for 0 K, and includes the dipolar energy. We haven't tested the orbital moments against measurements.", "The remaining notes are on the crystal's structure and ground state.", "In our tests on oxides, the gap in r²SCAN with a U missed measured ones by 0.5 eV on average, and was about as often too wide as too narrow.", "r²SCAN+U can choose the wrong magnetic order, or give one to a crystal that really has none."], "caution": "Some of these results are doubtful; see the notes after them.", "structure": {"cell": {"a": 4.819, "b": 7.146, "c": 7.888, "alpha": 89.71, "beta": 87.62, "gamma": 73.23}, "sites": [["Pb", "1a", 0, 0, 0], ["Fe", "1b", 0, 0, 0.5], ["Fe", "1e", 0.5, 0.5, 0], ["P", "2i", 0.0341, 0.3816, 0.2472], ["P", "2i", 0.3827, 0.2301, 0.7021], ["O", "2i", 0.0888, 0.198, 0.3501], ["O", "2i", 0.116, 0.6465, 0.9159], ["O", "2i", 0.1831, 0.0973, 0.7063], ["O", "2i", 0.191, 0.445, 0.6501], ["O", "2i", 0.3084, 0.4374, 0.2079], ["O", "2i", 0.3781, 0.8207, 0.4318], ["O", "2i", 0.4855, 0.2426, 0.8835]], "relaxed_in": "r²SCAN+U (U = 2.5 eV on Fe)", "starting_structure": "a measured one from the Crystallography Open Database"}, "values": {"anisotropy_constant_MJ_per_m3": 0.085, "anisotropy_energy_meV_per_magnetic_atom": 0.069, "easy_axis": "[1 −0.24 0.21]", "hard_axis": "[−0.69 −0.13 1]", "direction_is_clear_of_the_known_error": false, "orbital_moments_μB": {"spins along [1 −0.24 0.21]": {"Fe1": 0.013, "Fe2": 0.014}, "spins along [−0.03 1 0.21]": {"Fe1": 0.012, "Fe2": 0.014}}}, "ground_state": {"method": "r²SCAN+U", "program": "dft", "energy_above_hull_meV_per_atom": 0, "magnetic_order": "ferrimagnetic"}, "notes_on_the_results": {"notes": ["In the calculated order, spins are parallel out to 4.82 Å, and opposed in all of the Fe1–Fe2 pairs at 5.34 Å and in all at 5.46 Å. An element's sites are numbered as they come in the structure. The real crystal's pattern can be another.", "Spin–orbit coupling is added to the collinear state by second variation. In r²SCAN the spin moments within atomic spheres are Fe1 3.99, Fe2 −3.96, O1 0.07, O2 −0.08, O3 0.06, O5 −0.08, O6 0.08, O7 −0.06 μB. This calculation leaves out the U, so its moments and gap differ from the ground state's. Without spin–orbit coupling, and on a rough k-mesh, the gap is about 1.9 eV.", "The easiest direction comes out as [1 −0.24 0.21]. Spins along [−0.03 1 0.21] cost 0.069 meV per magnetic atom more, and along [−0.69 −0.13 1], the hardest, 0.158. The barrier between the first two is K = 0.085 MJ/m³, to within about 0.001 from the k-points and their smearing. In our tests on insulators semilocal functionals have missed by as much as this K, so which direction is easiest is in some doubt.", "In meV per magnetic atom, the energy along [−0.03 1 0.21] less that along [1 −0.24 0.21] is made of +0.044 from spin–orbit coupling in second variation and +0.025 from the dipolar fields between the atoms (without a sample's shape). Half the change in each element's spin–orbit energy is Pb +0.013, Fe +0.035, P +0.001, O −0.003. That splits what two elements cause together equally between them, and would add up to the first part if second order were exact.", "Orbital moments are means over a site's atoms, projected on orthogonalised (Löwdin) atomic orbitals, in second variation, and positive where parallel to the atom's spin.", "The dipolar part is summed over the spin density of the run without spin–orbit coupling. It leaves out each atom's field on itself, taking an atom to be all the points that lie nearest to it. With touching spheres as the atoms, it would be +0.022 meV per magnetic atom, in place of +0.025.", "In its projected form, r²SCAN sees the spin density only along the direction that is being tested, so a tilt of the spins away from that direction has no exchange field. Symmetry lets the spins cant when they lie along some of these directions. The projected form leaves out the energy of that canting, which can exceed the whole anisotropy, and reverse its sign. Second variation in the multicollinear form, which includes canting but can also give an ion a false anisotropy, above all one of spin ½, would make the whole energy along [−0.03 1 0.21] less that along [1 −0.24 0.21] +0.120 meV per magnetic atom, in place of +0.069.", "The finest k-mesh has 360 points, with a smearing of 0.05 eV. The directions are compared by their free energies at that smearing. The PAW data and the cutoff, of 594 eV, are the defaults of the DFT code.", "The remaining notes are on the crystal's structure and ground state.", "Its opposed Fe moments are equal, as in an antiferromagnet, and it counts as ferrimagnetic only because no symmetry relates their sites."]}, "run_times": {"this_property": ["r²SCAN single point (21 atoms, 45 k-points, spin-polarised): 37 s on 4 vCPUs (Intel Xeon).", "NumPy and SciPy, dipolar sum over the spin density: 25 s on 4 vCPUs (Intel Xeon).", "r²SCAN single point with force-theorem magnetic anisotropy, continued from the converged state, 2 runs (21 atoms, 45 k-points, 360-point k-mesh for the non-self-consistent bands, spin-polarised): 6.3 to 7.3 min each on 4 vCPUs (Intel Xeon).", "Together these used 59 vCPU-minutes."]}}